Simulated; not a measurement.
{"formula": "Ti4IrZn", "space_group": "C2/m", "property": "relaxed structure and formation energy", "method": {"name": "r²SCAN", "program": "dft", "known_error": "On alloys and other crystals with few anions or none in our tests, it missed measured formation enthalpies by 0.05 eV per atom and volumes by 1.5% on average. Its competing phases and elements may have used any of our builds. Put on one zero, their energies agreed within 0.13 meV per atom in nine of ten, but about one magnetic run in fifty ended in another state."}, "notes": ["A learned potential took the relaxation's first steps, and DFT finished it. No distortion of lower symmetry was looked for, except any that an order of spins or orbitals brings, so the crystal may be unstable against one.", "The values with spin–orbit coupling rest on a further run, with no atom moved. All the others leave it out.", "The hull is built from a list of measured and predicted phases of these elements, in the same method. Most of those were relaxed by a learned potential and then loosely by DFT, which in a few left the potential's cell as it was.", "In our tests the cohesive energies of 22 transition metals missed by 0.4 eV per atom on average, and a compound carries its elements' errors in proportion.", "The states at the Fermi level are averaged over about 0.1 eV.", "A label such as Ti1 counts that element's sites, in the structure's order.", "The formation energy is relative to ω-Ti (lower in r²SCAN than its usual form), fcc Ir and hcp Zn.", "Our list of phases has no other structure of this formula, so none was compared."], "structure": {"cell": {"a": 10.416, "b": 3.064, "c": 6.164, "beta": 107.33}, "sites": [["Ti", "4i", 0.3382, 0, 0.1655], ["Ti", "4i", 0.339, 0, 0.6738], ["Ir", "2a", 0, 0, 0], ["Zn", "2c", 0, 0, 0.5]], "relaxed_in": "r²SCAN", "before_relaxation": {"source": "a calculated one from the Alexandria database", "space_group": "C2/m", "cell": {"a": 10.43, "b": 3.081, "c": 6.199, "beta": 107.37}, "sites": [["Ti", "4i", 0.3378, 0, 0.165], ["Ti", "4i", 0.3382, 0, 0.673], ["Ir", "2a", 0, 0, 0], ["Zn", "2c", 0, 0, 0.5]]}}, "values": {"formation_energy_eV_per_atom": -0.466, "energy_above_hull_meV_per_atom": 31, "cohesive_energy_eV_per_atom": 5.02, "band_gap_eV": 0.0, "states_at_fermi_level_per_eV_per_atom": 0.72, "unenhanced_sommerfeld_coefficient_mJ_per_K2_per_mol_of_atoms": 1.69, "density_g_per_cm3": 7.94, "volume_Å3_per_atom": 15.65, "magnetic_order": "none", "formation_energy_with_spin_orbit_eV_per_atom": -0.465, "band_gap_with_spin_orbit_eV": 0.0, "states_at_fermi_level_with_spin_orbit_per_eV_per_atom": 0.7, "dimensions_of_bonding": 3, "is_polar": false, "nearest_neighbours_Å": {"Ti–Ir": 2.68, "Ti–Zn": 2.71}, "neighbours": {"Ti1": "2 Ir at 2.69 Å, 2 Zn at 2.71 Å and 9 Ti at 2.77 to 3.21 Å", "Ti2": "2 Ir at 2.68 Å, 2 Zn at 2.72 Å and 9 Ti at 2.80 to 3.21 Å", "Ir": "8 Ti (4 at 2.68 and 4 at 2.69 Å), 2 Ir at 3.06 Å and 2 Zn at 3.08 Å", "Zn": "8 Ti (4 at 2.71 and 4 at 2.72 Å), 2 Zn at 3.06 Å and 2 Ir at 3.08 Å"}, "lowest_mixture_of_other_formulas": [{"formula": "Ti3Ir", "space_group": "Pm-3n", "share_of_atoms": 0.667, "formation_energy_eV_per_atom": -0.614, "structure_is_from": "the Materials Project"}, {"formula": "TiZn", "space_group": "P4/mmm", "share_of_atoms": 0.333, "formation_energy_eV_per_atom": -0.263, "structure_is_by_analogy": true}], "energy_above_that_mixture_meV_per_atom": 31}, "notes_on_the_results": {"notes": ["No lower state came from starting with parallel or opposed spins."]}, "run_times": {"relaxation_and_ground_state": ["The learned potential PET-MAD, first guess at the structure, which DFT may not use (6 atoms): 13 s on 4 vCPUs (AMD EPYC).", "r²SCAN single point, 10 runs (6 atoms): from 5 s (392 k-points, light settings) to 40 s (972 k-points) on 4 vCPUs, summing to 3.6 min.", "r²SCAN single point, 2 runs (12 atoms, spin-polarised, light settings): 9 s (216 k-points) and 17 s (196 k-points) on 16 vCPUs.", "r²SCAN relaxation (6 atoms, 432 k-points, 5 steps): 7 s on 16 vCPUs (Intel Xeon).", "r²SCAN single point with band energies (6 atoms, 525 k-points, bands at 614 k-points): 9 s on 16 vCPUs (AMD EPYC).", "r²SCAN single point with density of states (6 atoms, 225 k-points, 1,800-point k-mesh for the density of states): 7 s on 16 vCPUs (AMD EPYC).", "r²SCAN+SOC single point with density of states (6 atoms, 225 k-points, 1,800-point k-mesh for the density of states): 27 s on 16 vCPUs (AMD EPYC).", "Together these used 35 vCPU-minutes."]}}